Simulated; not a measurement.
{"formula": "BaVO3Cl", "space_group": "Pnma", "property": "spin–orbit splittings at the band edges", "method": {"name": "r²SCAN with spin–orbit coupling", "program": "dft", "known_error": "In our tests on 11 semiconductors with no atom heavier than tellurium, r²SCAN's split-off energies were typically 5% under the measured ones (in Carrier and Wei, arXiv:cond-mat/0403409), while its gaps are usually too narrow, and its spin splittings have had only one test against measurement (Sakano et al., arXiv:1205.3005)."}, "notes": ["The bands, and so the gap, were made self-consistent with spin–orbit coupling, with no atom moved.", "The crystal has an inversion, which with time reversal keeps every level twofold, so no band's spins are split.", "Coordinates of k are in the reciprocal axes of the conventional cell.", "The remaining notes are on the crystal's structure and ground state.", "In our tests on thirteen oxides of pentavalent V, the gap in r²SCAN was from 13% narrower than the measured one to 30% wider, and more often wider."], "values": {"r²SCAN_gap_without_the_coupling_eV": 2.52, "r²SCAN_gap_with_the_coupling_eV": 2.51, "valence_top_at": "near k = (0, 0, 0.46)", "conduction_bottom_at": "Γ", "valence_spin_splitting_meV": 0, "valence_spin_splitting_coefficient_α_eV_Å": 0, "conduction_spin_splitting_meV": 0, "conduction_spin_splitting_coefficient_α_eV_Å": 0}, "structure": {"cell": {"a": 10.516, "b": 5.271, "c": 7.387}, "sites": [["Ba", "4c", 0.1958, 0.25, 0.0972], ["V", "4c", 0.0428, 0.25, 0.5485], ["O", "4c", 0.143, 0.25, 0.7142], ["O", "8d", 0.0932, 0.5073, 0.4058], ["Cl", "4c", 0.3956, 0.25, 0.4251]], "relaxed_in": "r²SCAN", "starting_structure": "a calculated one from the Materials Project"}, "ground_state": {"method": "r²SCAN", "program": "dft", "energy_above_hull_meV_per_atom": 0, "magnetic_order": "none"}, "notes_on_the_results": {"notes": ["Without the coupling, neither edge is a threefold level that lies clear of the other bands, so no split-off energy is given."]}, "run_times": {"this_property": ["r²SCAN+SOC single point with band energies (24 atoms, 45 k-points, with a search for the band edges over many further k-points): 24 s on 16 vCPUs (AMD EPYC)."]}}